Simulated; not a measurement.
{"material": "amorphous HfO₂ on InP", "family": "amorphous insulators on silicon, germanium and other cubic channels", "design": {"channel": "InP", "host": "Hf", "guest": null, "share": 0.5, "nitrogen": 0}, "what": "one periodic stack of amorphous HfO₂ and InP(001), with two interfaces", "formula": "Hf46In48O104P40", "method": "A stack is periodic, with two abrupt interfaces on InP(001), and has no native oxide, interlayer, hydrogen or fixed charge. Both of the channel's faces end in In. The insulator has just enough extra anions to take the electrons of the faces' cut bonds. The insulator was melted and quenched between the faces by the learned potential PET-MAD, with every mass set to 25 u, under restraints that keep the channel whole, its back bonds free of anions, the anions apart and the film unpolarised. Then r²SCAN relaxed it for up to about eight steps at one k-point, with the channel's inner planes held, and lined up the two sides by the potentials at their atoms. The insulator's edges are medians over 6 cells of the glass alone, which PET-MAD quenched and r²SCAN relaxed. They are from PBE0 with 1/ε∞ of exact exchange, in one snapshot of PET-MAD's zero-point and 300 K vibrations. The channel's edges are HSE06's at r²SCAN's lattice, with the valence edge raised as spin–orbit coupling raises r²SCAN's. The code is our DFT code, but for the channel's lattice and spin–orbit shift and the glass's ε∞, which are VASP's.", "check_against_measurements": {"summary": "This method failed its check, against internal photoemission from one group on 12 channels and photoemission from seven groups on silicon. Between channels, a change in the insulator's conduction edge over the channel's valence edge was 0.68 eV off (root mean square), where 0.5 was allowed and predicting no change gives 0.70. A change of insulator was 0.69 eV off for electrons, against 0.64, and 0.87 for holes, against 0.92. Without silica, both were about twice as far off as predicting no change. Against internal photoemission, the conduction edges of insulators other than silica lay 0.5 eV too low on silicon, on average, and 0.5 eV too high on germanium. Barriers for holes were 0.7 eV too high on average, and Al₂O₃'s and HfO₂'s on silicon 0.9 to 2.3 eV too high. Nine of the alloy channels weren't compared, SiGe among them. The channel's gap, which the barrier for electrons subtracts, is unchecked, as are the density, the permittivity and the bonds.", "properties": {}}, "caveats": ["The potential feels no long-range field, and it sets where the ions near the interface end up, and so the interface's dipole. Melting eight pairs again in r²SCAN moved their mean barriers by up to 0.7 eV, and the standard errors leave that out.", "A stack has a gap if r²SCAN gives it over 0.3 eV at its one k-point. The others are averaged in, and the mean is unsound if they are the majority.", "By our own rule, a cell is partly crystallised if its cations' strongest Bragg peak is over half a perfect crystal's. Glassy ones have 0.15 to 0.4 of it, and some lie between.", "The hybrid's gaps of these glasses can miss those of real films by about 2 eV either way. Silica's is 9.9 eV against a measured 8.9 (Afanas'ev and Stesmans, 2000)."], "this_stack": {"electron_barrier_ev": 3.121, "hole_barrier_ev": 1.783, "r2scan_gap_at_one_k_point_ev": 1.725}, "mean_of_all_stacks": {"electron_barrier_ev": 2.655, "hole_barrier_ev": 2.249, "percent_with_a_gap": 100.0}, "partly_crystallised": false, "strongest_bragg_peak_of_the_cations": 0.195, "mean_atom_of_the_channel_faces": {"bonds_to_insulator_anions": 2.25, "bonds_to_insulator_cations": 0.125, "bonds_along_the_face": 0.0, "share_with_under_four_bonds": 0.0}, "largest_force_left_ev_angstrom": 0.108, "quench_ps": 13.8, "structure_from_learned_potential": {"lattice_angstrom": [[11.81, 0.0, 0.0], [0.0, 11.81, 0.0], [0.0, 0.0, 30.991]], "sites_fractional": [["In", 0.9939, 0.9502, 0.4805], ["In", 0.2248, 0.2194, 0.481], ["In", 0.0107, 0.5051, 0.4611], ["In", 0.2689, 0.7549, 0.4647], ["In", 0.5053, 0.9846, 0.4853], ["In", 0.783, 0.2687, 0.4718], ["In", 0.5394, 0.5158, 0.4807], ["In", 0.7553, 0.7501, 0.4757], ["P", 0.1359, 0.3624, 0.4266], ["P", 0.3782, 0.1185, 0.4362], ["P", 0.1265, 0.8687, 0.4255], ["P", 0.3925, 0.6126, 0.429], ["P", 0.6322, 0.3741, 0.4298], ["P", 0.881, 0.1082, 0.432], ["P", 0.6257, 0.8735, 0.4308], ["P", 0.8743, 0.633, 0.4243], ["In", 0.9972, 0.2428, 0.3817], ["In", 0.2554, 0.0061, 0.382], ["In", 0.0, 0.7513, 0.3774], ["In", 0.2543, 0.4971, 0.3808], ["In", 0.4966, 0.248, 0.3841], ["In", 0.7487, 0.0011, 0.382], ["In", 0.5033, 0.7509, 0.3808], ["In", 0.7497, 0.4993, 0.3798], ["P", 0.125, 0.125, 0.3334], ["P", 0.375, 0.375, 0.3334], ["P", 0.125, 0.625, 0.3334], ["P", 0.375, 0.875, 0.3334], ["P", 0.625, 0.125, 0.3334], ["P", 0.875, 0.375, 0.3334], ["P", 0.625, 0.625, 0.3334], ["P", 0.875, 0.875, 0.3334], ["In", 0.0, 0.0, 0.2858], ["In", 0.25, 0.25, 0.2858], ["In", 0.0, 0.5, 0.2858], ["In", 0.25, 0.75, 0.2858], ["In", 0.5, 0.0, 0.2858], ["In", 0.75, 0.25, 0.2858], ["In", 0.5, 0.5, 0.2858], ["In", 0.75, 0.75, 0.2858], ["P", 0.125, 0.375, 0.2382], ["P", 0.375, 0.125, 0.2382], ["P", 0.125, 0.875, 0.2382], ["P", 0.375, 0.625, 0.2382], ["P", 0.625, 0.375, 0.2382], ["P", 0.875, 0.125, 0.2382], ["P", 0.625, 0.875, 0.2382], ["P", 0.875, 0.625, 0.2382], ["In", 0.0, 0.25, 0.1905], ["In", 0.25, 0.0, 0.1905], ["In", 0.0, 0.75, 0.1905], ["In", 0.25, 0.5, 0.1905], ["In", 0.5, 0.25, 0.1905], ["In", 0.75, 0.0, 0.1905], ["In", 0.5, 0.75, 0.1905], ["In", 0.75, 0.5, 0.1905], ["P", 0.125, 0.125, 0.1429], ["P", 0.375, 0.375, 0.1429], ["P", 0.125, 0.625, 0.1429], ["P", 0.375, 0.875, 0.1429], ["P", 0.625, 0.125, 0.1429], ["P", 0.875, 0.375, 0.1429], ["P", 0.625, 0.625, 0.1429], ["P", 0.875, 0.875, 0.1429], ["In", 0.9968, 0.0018, 0.0944], ["In", 0.2485, 0.252, 0.0963], ["In", 0.0019, 0.5015, 0.0934], ["In", 0.2515, 0.7518, 0.0923], ["In", 0.5019, 0.9964, 0.0943], ["In", 0.7529, 0.2459, 0.093], ["In", 0.4997, 0.5053, 0.0945], ["In", 0.7532, 0.7485, 0.0947], ["P", 0.1259, 0.3714, 0.0456], ["P", 0.3768, 0.1311, 0.048], ["P", 0.1353, 0.8964, 0.0448], ["P", 0.3823, 0.6317, 0.0437], ["P", 0.6397, 0.3908, 0.0487], ["P", 0.8619, 0.1053, 0.0432], ["P", 0.6271, 0.8699, 0.0469], ["P", 0.892, 0.6416, 0.0438], ["In", 0.9936, 0.2375, 0.0035], ["In", 0.2302, 0.0526, 0.9961], ["In", 0.0052, 0.7881, 0.995], ["In", 0.2778, 0.4787, 0.0029], ["In", 0.5085, 0.262, 0.0078], ["In", 0.7487, 0.9651, 0.9867], ["In", 0.5225, 0.7483, 0.9912], ["In", 0.7571, 0.5226, 0.9991], ["O", 0.8768, 0.6871, 0.6819], ["O", 0.6321, 0.8895, 0.9463], ["O", 0.961, 0.0273, 0.8652], ["Hf", 0.3526, 0.36, 0.6951], ["Hf", 0.0825, 0.4904, 0.7462], ["O", 0.9799, 0.1578, 0.7855], ["Hf", 0.2819, 0.6142, 0.8189], ["O", 0.4219, 0.1092, 0.6106], ["O", 0.3358, 0.9017, 0.5995], ["O", 0.7626, 0.7666, 0.5982], ["Hf", 0.6269, 0.226, 0.9119], ["Hf", 0.1, 0.7876, 0.7678], ["Hf", 0.9513, 0.9899, 0.8011], ["O", 0.048, 0.5225, 0.5257], ["O", 0.7014, 0.9045, 0.7143], ["O", 0.0066, 0.646, 0.7696], ["Hf", 0.1227, 0.612, 0.9082], ["O", 0.6413, 0.5039, 0.7457], ["O", 0.5328, 0.0583, 0.8929], ["O", 0.6235, 0.6182, 0.9669], ["Hf", 0.92, 0.604, 0.8271], ["O", 0.5842, 0.8321, 0.6494], ["O", 0.4243, 0.9618, 0.7584], ["O", 0.4007, 0.9475, 0.6717], ["O", 0.1047, 0.9257, 0.9084], ["O", 0.409, 0.814, 0.9435], ["O", 0.7775, 0.0198, 0.7911], ["O", 0.4157, 0.5124, 0.6949], ["O", 0.5695, 0.7619, 0.7662], ["O", 0.7951, 0.24, 0.7322], ["O", 0.4694, 0.3139, 0.746], ["O", 0.7991, 0.8435, 0.8558], ["O", 0.7335, 0.335, 0.8029], ["O", 0.0731, 0.1323, 0.6971], ["O", 0.6136, 0.1569, 0.7742], ["O", 0.1789, 0.9669, 0.6569], ["Hf", 0.1467, 0.6002, 0.5741], ["O", 0.9694, 0.6857, 0.8872], ["Hf", 0.7243, 0.3974, 0.631], ["O", 0.3591, 0.9186, 0.866], ["O", 0.4656, 0.2631, 0.8953], ["O", 0.0995, 0.5595, 0.8417], ["O", 0.254, 0.7977, 0.7974], ["O", 0.8904, 0.8766, 0.9547], ["O", 0.2363, 0.2821, 0.6483], ["O", 0.2712, 0.481, 0.5863], ["O", 0.7244, 0.1509, 0.8698], ["Hf", 0.9241, 0.8393, 0.5797], ["O", 0.0896, 0.3451, 0.8002], ["Hf", 0.4995, 0.6127, 0.7361], ["O", 0.4056, 0.7455, 0.703], ["O", 0.1378, 0.8062, 0.7034], ["O", 0.054, 0.9219, 0.5512], ["Hf", 0.5209, 0.8695, 0.7173], ["Hf", 0.9454, 0.5619, 0.6435], ["O", 0.8743, 0.8351, 0.5127], ["Hf", 0.8802, 0.3948, 0.9133], ["O", 0.8346, 0.4954, 0.5924], ["O", 0.2138, 0.0791, 0.8491], ["O", 0.0902, 0.1034, 0.4992], ["Hf", 0.1284, 0.2129, 0.7547], ["Hf", 0.2756, 0.819, 0.6637], ["O", 0.9996, 0.3265, 0.7284], ["Hf", 0.5433, 0.1981, 0.6469], ["O", 0.5002, 0.4994, 0.8959], ["Hf", 0.3687, 0.4081, 0.9077], ["Hf", 0.7531, 0.8015, 0.6665], ["O", 0.5833, 0.72, 0.8794], ["O", 0.2765, 0.1342, 0.7638], ["O", 0.4884, 0.4254, 0.5317], ["Hf", 0.5261, 0.8782, 0.8979], ["O", 0.2917, 0.034, 0.9331], ["Hf", 0.3652, 0.1227, 0.8817], ["Hf", 0.7327, 0.0672, 0.7313], ["O", 0.8734, 0.0424, 0.5711], ["O", 0.6398, 0.3184, 0.6812], ["O", 0.7514, 0.6031, 0.8518], ["O", 0.8677, 0.0647, 0.6902], ["O", 0.4487, 0.6407, 0.5753], ["Hf", 0.652, 0.5644, 0.904], ["O", 0.2819, 0.4604, 0.8536], ["O", 0.4463, 0.3442, 0.6336], ["Hf", 0.6424, 0.3333, 0.7497], ["Hf", 0.1801, 0.3253, 0.5896], ["O", 0.2545, 0.5185, 0.9384], ["O", 0.2423, 0.7119, 0.6129], ["O", 0.6117, 0.5273, 0.6075], ["Hf", 0.1189, 0.3781, 0.8629], ["O", 0.5908, 0.9049, 0.8354], ["O", 0.2653, 0.2872, 0.5379], ["O", 0.8156, 0.5409, 0.9356], ["Hf", 0.9264, 0.4008, 0.5519], ["O", 0.5751, 0.086, 0.7014], ["O", 0.8967, 0.4798, 0.7668], ["Hf", 0.6803, 0.7547, 0.8243], ["O", 0.0315, 0.271, 0.5593], ["Hf", 0.4466, 0.1373, 0.751], ["O", 0.8789, 0.3318, 0.9713], ["Hf", 0.9412, 0.8563, 0.8888], ["Hf", 0.7901, 0.5924, 0.7299], ["Hf", 0.2779, 0.1048, 0.6456], ["O", 0.2143, 0.3595, 0.7321], ["O", 0.8041, 0.2637, 0.5386], ["O", 0.241, 0.2641, 0.8912], ["O", 0.1366, 0.7365, 0.9527], ["O", 0.6649, 0.6756, 0.6961], ["Hf", 0.6244, 0.0672, 0.8311], ["O", 0.0083, 0.2517, 0.8854], ["O", 0.7025, 0.3773, 0.9052], ["Hf", 0.2564, 0.8496, 0.914], ["O", 0.2101, 0.5937, 0.7625], ["Hf", 0.619, 0.6848, 0.5771], ["O", 0.3884, 0.1824, 0.6895], ["O", 0.9219, 0.8878, 0.6425], ["O", 0.1286, 0.9747, 0.7763], ["O", 0.9181, 0.4302, 0.8467], ["Hf", 0.0379, 0.0956, 0.56], ["O", 0.4389, 0.1094, 0.8205], ["O", 0.799, 0.6913, 0.782], ["O", 0.8815, 0.4107, 0.4883], ["O", 0.6366, 0.0585, 0.6181], ["O", 0.0558, 0.4599, 0.6024], ["O", 0.8216, 0.4757, 0.6777], ["O", 0.6421, 0.2689, 0.5983], ["O", 0.0462, 0.459, 0.9164], ["O", 0.095, 0.1338, 0.9637], ["Hf", 0.023, 0.9562, 0.6893], ["O", 0.3933, 0.3633, 0.9735], ["O", 0.0083, 0.8324, 0.8237], ["O", 0.0014, 0.6884, 0.5957], ["O", 0.227, 0.6913, 0.5264], ["Hf", 0.723, 0.1315, 0.5677], ["O", 0.6485, 0.6444, 0.5149], ["O", 0.0629, 0.5331, 0.686], ["Hf", 0.0958, 0.1063, 0.8969], ["Hf", 0.3549, 0.7769, 0.5599], ["O", 0.1668, 0.1343, 0.5968], ["O", 0.532, 0.8367, 0.5646], ["Hf", 0.8957, 0.3214, 0.7927], ["O", 0.6241, 0.0725, 0.522], ["O", 0.9553, 0.8943, 0.7426], ["Hf", 0.9197, 0.2275, 0.6864], ["O", 0.4301, 0.5889, 0.7922], ["O", 0.2473, 0.7067, 0.8777], ["O", 0.862, 0.2831, 0.6306], ["Hf", 0.4472, 0.467, 0.589], ["Hf", 0.287, 0.9698, 0.8031], ["O", 0.6268, 0.1719, 0.9712], ["Hf", 0.5018, 0.9486, 0.6148], ["O", 0.3758, 0.8618, 0.5015]]}, "structure_after_r2scan": {"lattice_angstrom": [[11.81, 0.0, 0.0], [0.0, 11.81, 0.0], [0.0, 0.0, 30.991]], "sites_fractional": [["In", 0.986, 0.949, 0.4832], ["In", 0.2174, 0.2181, 0.483], ["In", 0.0045, 0.5032, 0.4624], ["In", 0.2603, 0.755, 0.4659], ["In", 0.4966, 0.9826, 0.4863], ["In", 0.775, 0.2688, 0.473], ["In", 0.5306, 0.5152, 0.4817], ["In", 0.7477, 0.7471, 0.4763], ["P", 0.1326, 0.3627, 0.4277], ["P", 0.3727, 0.1184, 0.4373], ["P", 0.1193, 0.8706, 0.4268], ["P", 0.3866, 0.6141, 0.4301], ["P", 0.6261, 0.3752, 0.4302], ["P", 0.876, 0.108, 0.4337], ["P", 0.6199, 0.8733, 0.4316], ["P", 0.8706, 0.6328, 0.4248], ["In", 0.995, 0.2411, 0.3827], ["In", 0.2529, 0.0044, 0.3827], ["In", 0.9983, 0.75, 0.3778], ["In", 0.2521, 0.4959, 0.3812], ["In", 0.4937, 0.246, 0.3845], ["In", 0.7466, 0.9993, 0.3827], ["In", 0.5006, 0.7491, 0.3813], ["In", 0.7476, 0.4974, 0.3802], ["P", 0.125, 0.125, 0.3334], ["P", 0.375, 0.375, 0.3334], ["P", 0.125, 0.625, 0.3334], ["P", 0.375, 0.875, 0.3334], ["P", 0.625, 0.125, 0.3334], ["P", 0.875, 0.375, 0.3334], ["P", 0.625, 0.625, 0.3334], ["P", 0.875, 0.875, 0.3334], ["In", 0.0, 0.0, 0.2858], ["In", 0.25, 0.25, 0.2858], ["In", 0.0, 0.5, 0.2858], ["In", 0.25, 0.75, 0.2858], ["In", 0.5, 0.0, 0.2858], ["In", 0.75, 0.25, 0.2858], ["In", 0.5, 0.5, 0.2858], ["In", 0.75, 0.75, 0.2858], ["P", 0.125, 0.375, 0.2382], ["P", 0.375, 0.125, 0.2382], ["P", 0.125, 0.875, 0.2382], ["P", 0.375, 0.625, 0.2382], ["P", 0.625, 0.375, 0.2382], ["P", 0.875, 0.125, 0.2382], ["P", 0.625, 0.875, 0.2382], ["P", 0.875, 0.625, 0.2382], ["In", 0.0, 0.25, 0.1905], ["In", 0.25, 0.0, 0.1905], ["In", 0.0, 0.75, 0.1905], ["In", 0.25, 0.5, 0.1905], ["In", 0.5, 0.25, 0.1905], ["In", 0.75, 0.0, 0.1905], ["In", 0.5, 0.75, 0.1905], ["In", 0.75, 0.5, 0.1905], ["P", 0.125, 0.125, 0.1429], ["P", 0.375, 0.375, 0.1429], ["P", 0.125, 0.625, 0.1429], ["P", 0.375, 0.875, 0.1429], ["P", 0.625, 0.125, 0.1429], ["P", 0.875, 0.375, 0.1429], ["P", 0.625, 0.625, 0.1429], ["P", 0.875, 0.875, 0.1429], ["In", 0.994, 0.0041, 0.0942], ["In", 0.2479, 0.2526, 0.0965], ["In", 0.999, 0.5043, 0.0936], ["In", 0.2496, 0.7528, 0.0923], ["In", 0.5, 0.9975, 0.095], ["In", 0.7514, 0.2471, 0.0932], ["In", 0.4982, 0.5063, 0.0941], ["In", 0.7519, 0.7492, 0.0943], ["P", 0.1235, 0.3731, 0.0474], ["P", 0.3735, 0.1288, 0.0484], ["P", 0.1299, 0.8952, 0.0452], ["P", 0.3812, 0.6344, 0.0441], ["P", 0.6362, 0.3888, 0.0485], ["P", 0.8564, 0.1068, 0.0439], ["P", 0.6222, 0.8708, 0.0483], ["P", 0.8874, 0.6409, 0.0433], ["In", 0.9872, 0.2435, 0.0061], ["In", 0.2214, 0.0528, 0.998], ["In", 0.9929, 0.7938, 0.9953], ["In", 0.2739, 0.4811, 0.0049], ["In", 0.5053, 0.2589, 0.0081], ["In", 0.7271, 0.9766, 0.9872], ["In", 0.5204, 0.7505, 0.9905], ["In", 0.7587, 0.514, 0.9982], ["O", 0.8601, 0.6888, 0.6842], ["O", 0.6124, 0.8854, 0.9488], ["O", 0.9442, 0.0294, 0.8687], ["Hf", 0.3322, 0.362, 0.6969], ["Hf", 0.0688, 0.4864, 0.7476], ["O", 0.9544, 0.1599, 0.788], ["Hf", 0.2667, 0.6116, 0.8201], ["O", 0.4032, 0.1126, 0.6124], ["O", 0.3194, 0.9029, 0.6015], ["O", 0.7449, 0.7677, 0.5997], ["Hf", 0.6159, 0.2146, 0.914], ["Hf", 0.0756, 0.7993, 0.7697], ["Hf", 0.9269, 0.995, 0.8046], ["O", 0.032, 0.5269, 0.5275], ["O", 0.6849, 0.9068, 0.7157], ["O", 0.0069, 0.6466, 0.7749], ["Hf", 0.1097, 0.6102, 0.9102], ["O", 0.6234, 0.5071, 0.748], ["O", 0.518, 0.0541, 0.8949], ["O", 0.619, 0.6155, 0.9685], ["Hf", 0.9079, 0.6014, 0.8289], ["O", 0.5662, 0.8385, 0.652], ["O", 0.4105, 0.9635, 0.761], ["O", 0.3807, 0.9516, 0.6738], ["O", 0.0881, 0.9249, 0.9123], ["O", 0.3928, 0.8122, 0.9449], ["O", 0.7552, 0.0186, 0.792], ["O", 0.3955, 0.5139, 0.6985], ["O", 0.556, 0.7631, 0.7671], ["O", 0.774, 0.2423, 0.7329], ["O", 0.4491, 0.3155, 0.7481], ["O", 0.7819, 0.8453, 0.8578], ["O", 0.7149, 0.3393, 0.8038], ["O", 0.0539, 0.1342, 0.6996], ["O", 0.5948, 0.1585, 0.7752], ["O", 0.1591, 0.9701, 0.6576], ["Hf", 0.132, 0.6036, 0.5756], ["O", 0.9584, 0.6879, 0.8892], ["Hf", 0.7068, 0.4018, 0.6327], ["O", 0.3421, 0.9169, 0.8671], ["O", 0.4543, 0.2581, 0.9015], ["O", 0.0852, 0.5535, 0.8451], ["O", 0.2316, 0.7987, 0.797], ["O", 0.8736, 0.8818, 0.9567], ["O", 0.2181, 0.2851, 0.6492], ["O", 0.2552, 0.4835, 0.5874], ["O", 0.7081, 0.1448, 0.8695], ["Hf", 0.9075, 0.839, 0.5814], ["O", 0.0751, 0.3391, 0.8035], ["Hf", 0.481, 0.6146, 0.7387], ["O", 0.3875, 0.7481, 0.7051], ["O", 0.1194, 0.8123, 0.7052], ["O", 0.0367, 0.9248, 0.5533], ["Hf", 0.503, 0.8703, 0.7189], ["Hf", 0.9294, 0.5646, 0.6455], ["O", 0.8616, 0.8344, 0.5144], ["Hf", 0.8715, 0.3868, 0.9153], ["O", 0.8186, 0.4986, 0.5944], ["O", 0.198, 0.0794, 0.8523], ["O", 0.0827, 0.1037, 0.501], ["Hf", 0.1093, 0.2073, 0.7579], ["Hf", 0.2569, 0.8232, 0.6651], ["O", 0.9789, 0.3267, 0.7322], ["Hf", 0.5251, 0.2029, 0.6477], ["O", 0.4941, 0.4917, 0.8981], ["Hf", 0.3586, 0.4067, 0.91], ["Hf", 0.7352, 0.8032, 0.668], ["O", 0.5728, 0.7182, 0.8818], ["O", 0.2601, 0.1326, 0.7665], ["O", 0.4756, 0.4261, 0.5323], ["Hf", 0.509, 0.8749, 0.8985], ["O", 0.2773, 0.0326, 0.9348], ["Hf", 0.3512, 0.1229, 0.8838], ["Hf", 0.7137, 0.0696, 0.7318], ["O", 0.8568, 0.0499, 0.5722], ["O", 0.6191, 0.3246, 0.6827], ["O", 0.7385, 0.6027, 0.8518], ["O", 0.8493, 0.0685, 0.6911], ["O", 0.4331, 0.6415, 0.5753], ["Hf", 0.6423, 0.5647, 0.9053], ["O", 0.2704, 0.4607, 0.8565], ["O", 0.4272, 0.3485, 0.6352], ["Hf", 0.6215, 0.3356, 0.7509], ["Hf", 0.164, 0.3284, 0.5906], ["O", 0.2463, 0.5185, 0.9409], ["O", 0.2262, 0.7141, 0.6145], ["O", 0.5942, 0.5296, 0.6088], ["Hf", 0.1081, 0.3761, 0.8652], ["O", 0.5732, 0.9017, 0.8366], ["O", 0.253, 0.288, 0.5401], ["O", 0.8064, 0.5387, 0.9336], ["Hf", 0.9114, 0.4052, 0.5532], ["O", 0.5575, 0.0907, 0.7018], ["O", 0.8831, 0.4864, 0.7698], ["Hf", 0.6666, 0.7537, 0.825], ["O", 0.0162, 0.275, 0.5593], ["Hf", 0.428, 0.1393, 0.7521], ["O", 0.8718, 0.349, 0.9781], ["Hf", 0.9241, 0.8568, 0.8908], ["Hf", 0.7713, 0.5936, 0.7313], ["Hf", 0.2595, 0.108, 0.6471], ["O", 0.1926, 0.3491, 0.7328], ["O", 0.7866, 0.2711, 0.5402], ["O", 0.2317, 0.2645, 0.8938], ["O", 0.1253, 0.7346, 0.9552], ["O", 0.6476, 0.6773, 0.6969], ["Hf", 0.6045, 0.0644, 0.8311], ["O", 0.9949, 0.2518, 0.8912], ["O", 0.6958, 0.3628, 0.9112], ["Hf", 0.2412, 0.8467, 0.9159], ["O", 0.207, 0.5667, 0.7648], ["Hf", 0.6032, 0.6854, 0.5774], ["O", 0.369, 0.1855, 0.6911], ["O", 0.9025, 0.8897, 0.6439], ["O", 0.1085, 0.9846, 0.7807], ["O", 0.903, 0.4272, 0.8492], ["Hf", 0.0215, 0.0999, 0.5607], ["O", 0.4228, 0.1114, 0.8229], ["O", 0.7894, 0.6941, 0.7829], ["O", 0.8737, 0.4102, 0.4887], ["O", 0.6184, 0.0633, 0.6184], ["O", 0.0395, 0.4626, 0.604], ["O", 0.8061, 0.4767, 0.6802], ["O", 0.6249, 0.2742, 0.5999], ["O", 0.0354, 0.4574, 0.9192], ["O", 0.0852, 0.1353, 0.9671], ["Hf", 0.0038, 0.9605, 0.6899], ["O", 0.3865, 0.3623, 0.9767], ["O", 0.9888, 0.8384, 0.8261], ["O", 0.986, 0.6908, 0.5982], ["O", 0.2118, 0.695, 0.5277], ["Hf", 0.7067, 0.137, 0.5689], ["O", 0.6371, 0.6451, 0.5159], ["O", 0.0463, 0.5347, 0.6882], ["Hf", 0.0821, 0.1026, 0.9003], ["Hf", 0.3398, 0.7793, 0.5613], ["O", 0.1469, 0.1375, 0.5988], ["O", 0.5165, 0.8387, 0.5669], ["Hf", 0.877, 0.325, 0.7941], ["O", 0.6116, 0.075, 0.523], ["O", 0.938, 0.9028, 0.7445], ["Hf", 0.9008, 0.2313, 0.6884], ["O", 0.4196, 0.5966, 0.7967], ["O", 0.2309, 0.7066, 0.8789], ["O", 0.844, 0.2858, 0.6325], ["Hf", 0.4311, 0.4681, 0.5893], ["Hf", 0.2696, 0.9709, 0.805], ["O", 0.6274, 0.1534, 0.9733], ["Hf", 0.4845, 0.9522, 0.6166], ["O", 0.3645, 0.8634, 0.503]]}, "definitions": "The barrier for holes is the channel's valence edge less the insulator's, and that for electrons is the insulator's conduction edge less the channel's. By our own rule, the glass's valence edge passes over one filled level for every 20 anions, which in oxides usually puts it 0.2 to 0.7 eV under the highest, and with nitrogen can put it further. Its conduction edge passes over up to as many empty levels that are spread over fewer than ten atoms.", "run_times": ["r²SCAN and HSE06 on the channel's crystal in our DFT code (8 atoms): 28 s on 16 vCPUs (AMD EPYC).", "melt, quench and vibrations of the glass with PET-MAD, 6 runs (99 atoms): 858 to 1,550 s each on 4 vCPUs (AMD EPYC, Intel Xeon).", "r²SCAN relaxation of the glass in our DFT code, 6 runs (99 atoms): 121 to 575 s each on 16 vCPUs (AMD EPYC, Intel Xeon).", "levels of the glass in our DFT code, once with HSE06 and twice with dielectric-dependent PBE0, 6 runs (99 atoms): 457 to 883 s each on 16 vCPUs (AMD EPYC, Intel Xeon).", "melt and quench of the insulator on the channel with PET-MAD, 10 runs (238 atoms): 680 to 1,506 s each on 16 vCPUs (AMD EPYC, Intel Xeon).", "r²SCAN relaxation of the stack in our DFT code, 10 runs (238 atoms): 224 to 832 s each on 16 vCPUs (AMD EPYC, Intel Xeon)."]}